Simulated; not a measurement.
{"formula": "KMgSb", "space_group": "P4/nmm", "property": "band gap under pressure", "method": {"name": "r²SCAN+rVV10, from cells of slightly less and more volume with the shape and atoms relaxed, at 0 K", "program": "dft", "known_error": "In our tests of r²SCAN on nine mostly stiff crystals without moments, the gap's dE/d ln V was on average 1.0 eV from the measured one and its dE/dP 7 meV per GPa, though a soft crystal's error per GPa can be many times that."}, "notes": ["The slopes leave out spin–orbit coupling, which can change them.", "The remaining notes are on the crystal's structure and ground state.", "The gap in r²SCAN+rVV10 is typically 20 to 30% too narrow, by our tests.", "With spin–orbit coupling a gap in r²SCAN+rVV10 is usually too narrow, so it needn't be nearer the real one than the gap without."], "caution": "Some of these results are doubtful; see the notes after them.", "values": {"gap_slope_with_pressure_meV_per_GPa": 14.0, "gap_slope_with_log_volume_eV": -0.37, "least_direct_gap_slope_with_log_volume_eV": -0.55, "hydrostatic_bulk_modulus_GPa": 26.6}, "structure": {"origin_choice": 2, "cell": {"a": 4.798, "c": 8.18}, "sites": [["K", "2c", 0.25, 0.25, 0.353], ["Mg", "2a", 0.75, 0.25, 0], ["Sb", "2c", 0.25, 0.25, 0.7987]], "relaxed_in": "r²SCAN+rVV10", "starting_structure": "a measured one from the Crystallography Open Database"}, "ground_state": {"method": "r²SCAN+rVV10", "program": "dft", "energy_above_hull_meV_per_atom": 0, "band_gap_eV": 1.72, "band_gap_with_spin_orbit_eV": 1.53, "magnetic_order": "none"}, "notes_on_the_results": {"notes": ["With 2% less and more volume (steps of 0.02 in ln V), and the shape and atoms relaxed, the pressure changes by +0.56 and −0.50 GPa, which is a bulk modulus of 26.6 GPa. Each 1% of volume changes a by 0.29% and c by 0.42%.", "The r²SCAN+rVV10 gap changes by +6 meV when squeezed and by −9 meV when stretched, so dE/d ln V is −0.37 eV and dE/dP is 14.0 meV per GPa.", "The least direct gap changes by +10 meV when squeezed and by −12 meV when stretched, so its dE/d ln V is −0.55 eV and its dE/dP is 20.5 meV per GPa.", "A slope of under 1 eV in the volume is within the method's error, so even its sign is unsure."]}, "run_times": {"this_property": ["r²SCAN+rVV10 relaxation in a fixed cell, 5 runs (6 atoms, 192 k-points): from 15 s (3 steps) to 28 s (4 steps) on 4 vCPUs (AMD EPYC), summing to 94 s.", "r²SCAN+rVV10 single point with band energies, 3 runs (6 atoms, 75 k-points, bands at 35 k-points): 9 s each on 4 vCPUs (AMD EPYC), summing to 27 s.", "Together these used 8.1 vCPU-minutes."]}}